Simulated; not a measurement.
{"formula": "C13H13NO2S", "space_group": "P2_1", "property": "Bader charges", "method": {"name": "r²SCAN+rVV10, with Bader's analysis of the density", "program": "our DFT code", "known_error": "In our tests on over 100 crystals, our DFT code's and VASP's mean charges of an element differed by 0.01 e in the median, and by about 0.3 e at most, in perchlorates, where our DFT code's match a calculation with all the electrons."}, "notes": ["Sites are numbered by element in the order of the structure's list, and are given only where an element's atoms differ by 0.05 e or more.", "A Bader charge is not an oxidation state: in a salt it's usually smaller, and in an alloy it also counts how the atoms share the space.", "Our own script averages the atoms' charges, and gives any maximum of the density on a bond between two like atoms of a non-metal or metalloid to those atoms.", "The remaining notes are on the crystal's structure and ground state.", "In a crystal of molecules, the gap in r²SCAN+rVV10 was typically 35 to 45% narrower than by G₀W₀ in our tests."], "structure": {"cell": {"a": 5.416, "b": 7.932, "c": 13.321, "beta": 98.15}, "sites": [["C", "2a", -0.0116, 0, 0.4832], ["C", "2a", 0.0344, 0.5727, 0.951], ["C", "2a", 0.1017, 0.9374, 0.4031], ["C", "2a", 0.0979, 0.9765, 0.5824], ["C", "2a", 0.1995, 0.6696, 0.9074], ["C", "2a", 0.3245, 0.8896, 0.6049], ["C", "2a", 0.3317, 0.8521, 0.4248], ["C", "2a", 0.3556, 0.7042, 0.0781], ["C", "2a", 0.3827, 0.7451, 0.9803], ["C", "2a", 0.3821, 0.2591, 0.2708], ["C", "2a", 0.4408, 0.8283, 0.5261], ["C", "2a", 0.459, 0.7915, 0.3437], ["C", "2a", 0.4845, 0.2586, 0.827], ["H", "2a", 0.0096, 0.0257, 0.6446], ["H", "2a", 0.1241, 0.0018, 0.0849], ["H", "2a", 0.1057, 0.9078, 0.2626], ["H", "2a", 0.1867, 0.5669, 0.5336], ["H", "2a", 0.1879, 0.6874, 0.8263], ["H", "2a", 0.2158, 0.3003, 0.3019], ["H", "2a", 0.3409, 0.2563, 0.1886], ["H", "2a", 0.3713, 0.3653, 0.8461], ["H", "2a", 0.3549, 0.1581, 0.7973], ["H", "2a", 0.3607, 0.2297, 0.6348], ["H", "2a", 0.3835, 0.2612, 0.4598], ["H", "2a", 0.4362, 0.1334, 0.2995], ["H", "2a", 0.5292, 0.8285, 0.9626], ["O", "2a", 0.0104, 0.4597, 0.6925], ["O", "2a", 0.4158, 0.8739, 0.7051], ["N", "2a", 0.3676, 0.8129, 0.2502], ["S", "2a", 0.1021, 0.5737, 0.0806]], "relaxed_in": "r²SCAN+rVV10", "starting_structure": "a measured one from the Crystallography Open Database"}, "values": {"mean_charges_e": {"C": 0.15, "H": 0.11, "O": -1.19, "N": -1.27, "S": 0.24}, "charges_of_unlike_sites_e": {"C1": -0.02, "C2": -0.29, "C3": 0.58, "C4": -0.04, "C5": -0.02, "C6": 0.52, "C7": -0.01, "C8": -0.25, "C9": -0.02, "C10": 0.45, "C11": -0.04, "C12": 0.7, "C13": 0.37, "H1": 0.06, "H2": 0.11, "H3": 0.63, "H4": 0.08, "H5": 0.09, "H6": 0.03, "H7": 0.06, "H8": 0.08, "H9": 0.06, "H10": 0.07, "H11": 0.07, "H12": 0.04, "H13": 0.07, "O1": -1.21, "O2": -1.16}, "mean_basin_volumes_Å3": {"C": 10.1, "H": 6.0, "O": 15.9, "N": 14.8, "S": 26.9}}, "ground_state": {"method": "r²SCAN+rVV10", "program": "our DFT code", "energy_above_hull_meV_per_atom": 223, "magnetic_order": "none"}, "notes_on_the_results": {"notes": ["The remaining notes are on the crystal's structure and ground state.", "Its volume ends 8% smaller than in the measured structure from which it began. The calculation leaves out thermal and zero-point expansion."]}, "run_times": {"this_property": ["Our DFT code, r²SCAN+rVV10 single point with Bader charges (60 atoms, 72 k-points): 49 s on 16 vCPUs (Intel Xeon)."]}}